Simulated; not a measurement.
{"formula": "Sc3ZnGa3Ge2", "space_group": "P-62m", "property": "orbital make-up of the electronic states", "method": {"name": "r²SCAN, with Löwdin's projections of the states", "program": "our DFT code", "known_error": "In our tests on 61 crystals, our DFT code and VASP agreed within 0.05 eV on a centre and 1 point on a share nine times in ten, but another choice of orbitals often changes a share by 10 to 60% of itself, and typically moves a centre by 0.1 eV, or by 0.3 for an early metal's d and 0.7 for a metal's p."}, "notes": ["Our DFT code projects the states on free atoms' orbitals, made orthogonal by Löwdin's method, and our own script averages over energy, so counts and shares are approximate.", "A shell's centre is the mean energy of the middle 80% of its filled states, over all its element's atoms, and its marks are the means around their 10% and 90% points. Its count includes its share of the bonds, so a formally empty shell has one too.", "In our tests against measurement (in arXiv:1505.05245 and arXiv:2007.11150), r²SCAN put the d states of Zn and Cd 1.6 to 3.2 eV too high.", "Energies are from the Fermi level, and states are counted down to −17 eV. A shell may have gaps between its marks, so its centre is a mean and needn't be a level. Weight in a distant band can pull a mark far out, and the centre too.", "Densities of states are of both spins, and are converged to about 5%, except beside narrow peaks and in dips. Those at the Fermi level are averaged over about 0.1 eV, so beside a steep edge they take in its tail.", "The rest of the states lies in shells that aren't named, such as most elements' outer s, or in no orbital, as between the atoms. Most metals' empty p shells aren't projected on, so their neighbours' counts and shares take in part of that weight.", "The d shell of Sc is wide enough to take in part of the neighbours' states, so its weight in the filled states and at the Fermi level can be too high."], "structure": {"cell": {"a": 6.825, "c": 3.916}, "sites": [["Sc", "3f", 0.3982, 0, 0], ["Zn", "1a", 0, 0, 0], ["Ga", "3g", 0.7503, 0, 0.5], ["Ge", "2d", "1/3", "2/3", 0.5]], "relaxed_in": "r²SCAN", "starting_structure": "a calculated one from the Alexandria database"}, "values": {"filled_shells": {"Sc 3d": {"electrons_per_atom": 2.0, "centre_eV": -2.21, "lower_mark_eV": -6.9, "upper_mark_eV": -0.3}, "Zn 3d": {"electrons_per_atom": 9.9, "centre_eV": -8.31, "lower_mark_eV": -8.5, "upper_mark_eV": -8.0}, "Ga 4s": {"electrons_per_atom": 1.2, "centre_eV": -7.02, "lower_mark_eV": -10.7, "upper_mark_eV": -1.9}, "Ga 4p": {"electrons_per_atom": 2.5, "centre_eV": -4.05, "lower_mark_eV": -9.3, "upper_mark_eV": -1.1}, "Ge 4s": {"electrons_per_atom": 1.3, "centre_eV": -9.3, "lower_mark_eV": -11.1, "upper_mark_eV": -4.4}, "Ge 4p": {"electrons_per_atom": 3.1, "centre_eV": -3.48, "lower_mark_eV": -7.1, "upper_mark_eV": -1.3}}, "states_at_the_fermi_level_per_eV_per_atom": 0.4, "mean_states_per_eV_per_atom_in_ranges_from_the_fermi_level": {"−1.5 to 0 eV": 0.34, "−0.3 to 0 eV": 0.38, "0 to 0.3 eV": 0.44, "0 to 1.5 eV": 0.64}, "shares_at_the_fermi_level_percent": {"Sc 3d": 67, "Ga 4p": 14, "Ge 4p": 9, "Ga 4s": 3, "Ge 4s": 1, "Zn 3d": 1, "the rest": 7}, "states_at_the_fermi_level_per_eV_per_atom_of_its_element": {"Sc 3d": 0.8, "Zn 3d": 0.018, "Ga 4s": 0.033, "Ga 4p": 0.16, "Ge 4s": 0.01, "Ge 4p": 0.16}}, "ground_state": {"method": "r²SCAN", "program": "our DFT code", "energy_above_hull_meV_per_atom": 58, "magnetic_order": "none"}, "notes_on_the_results": {"notes": ["Within 1.5 eV of the Fermi level the density of states, per eV and atom and averaged over about 0.1 eV, is highest (0.98) at +0.90 eV. Within 1.5 eV of the Fermi level it is lowest (0.24) at −1.25 eV."]}, "run_times": {"this_property": ["Our DFT code, r²SCAN single point with density of states (9 atoms, 324 k-points, 2,057-point k-mesh for the density of states): 49 s on 4 vCPUs (AMD EPYC)."]}}